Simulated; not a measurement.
{"formula": "LaIrCuZn", "space_group": "R3m", "property": "electric field gradients and quadrupole couplings", "method": {"name": "r²SCAN", "program": "dft", "known_error": "These runs use's own PAW data, which differ from the ground state's."}, "notes": ["The gradients are for atoms at rest. Vzz is the tensor's principal value of largest size. A coupling is the size of eQVzz/h, for the isotope's tabulated quadrupole moment Q (Stone, IAEA, INDC(NDS)-0833, 2021).", "Spin–orbit coupling is left out, which can move the gradients at and beside Ir. In our tests it moved some heavy elements' by next to nothing, and Bi's in Bi₂Se₃ by over half."], "caution": "Some of these results are doubtful; see the notes after them.", "structure": {"cell": {"a": 4.32, "c": 14.748}, "sites": [["La", "3a", 0, 0, 0], ["Ir", "3a", 0, 0, 0.2044], ["Cu", "3a", 0, 0, 0.8057], ["Zn", "3a", 0, 0, 0.5116]], "relaxed_in": "r²SCAN", "starting_structure": "a calculated one from the Alexandria database"}, "values": {"sites": {"La": {"Vzz_1e21_V_per_m2": -11.1, "asymmetry": 0.0, "isotope": "139La", "quadrupole_coupling_size_MHz": 55.5, "highest_NQR_line_MHz": 11.9}, "Ir": {"Vzz_1e21_V_per_m2": 25.8, "asymmetry": 0.0, "Vzz_axis": "along c", "isotope": "191Ir", "quadrupole_coupling_size_MHz": 508, "highest_NQR_line_MHz": 254}, "Cu": {"Vzz_1e21_V_per_m2": 6.17, "asymmetry": 0.0, "isotope": "63Cu", "quadrupole_coupling_size_MHz": 32.8, "highest_NQR_line_MHz": 16.4}, "Zn": {"Vzz_1e21_V_per_m2": 9.25, "asymmetry": 0.0, "isotope": "67Zn", "quadrupole_coupling_size_MHz": 27.3, "highest_NQR_line_MHz": 8.19}}}, "ground_state": {"method": "r²SCAN", "program": "dft", "energy_above_hull_meV_per_atom": 73, "magnetic_order": "none"}, "notes_on_the_results": {"notes": ["By Löwdin's projections in the DFT code, Ir's d orbitals hold 8.39 electrons, and dxy + dx²−y² − (dxz + dyz)/2 − dz² is −0.05, with z along the axis of Vzz. These counts move charge from anions to cations, so they compare only between sites with like neighbours, and to about 0.03 electron. A positive imbalance makes Vzz more positive, but uneven p orbitals, which aren't counted, often outweigh it.", "The gradient at Ir is less sure than the known error says.", "At La, Cu and Zn, a coarser mesh of k-points may change the gradient by up to a quarter, or by 0.04 × 10²¹ V/m² where it is small."]}, "run_times": {"this_property": ["r²SCAN single point with electric field gradients (4 atoms, 16,000 k-points): 5.2 min on 4 vCPUs (Intel Xeon).", "r²SCAN single point with electric field gradients on a coarser k-mesh as a check (4 atoms, 5,400 k-points): 1.9 min on 4 vCPUs (Intel Xeon).", "r²SCAN single point (4 atoms, 2,700 k-points): 34 s on 4 vCPUs (AMD EPYC).", "Together these used 31 vCPU-minutes."]}}